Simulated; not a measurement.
{"formula": "C16H14IN5", "space_group": "P2_1", "property": "orbital make-up of the electronic states", "method": {"name": "r²SCAN+rVV10, with Löwdin's projections of the states", "program": "our DFT code", "known_error": "In our tests on 61 crystals, our DFT code and VASP agreed within 0.05 eV on a centre and 1 point on a share nine times in ten, but another choice of orbitals often changes a share by 10 to 60% of itself, and typically moves a centre by 0.1 eV, or by 0.3 for an early metal's d and 0.7 for a metal's p."}, "notes": ["Our DFT code projects the states on free atoms' orbitals, made orthogonal by Löwdin's method, and our own script averages over energy, so counts and shares are approximate.", "A shell's centre is the mean energy of the middle 80% of its filled states, over all its element's atoms, and its marks are the means around their 10% and 90% points. Its count includes its share of the bonds, so a formally empty shell has one too.", "Energies are from the valence-band top, and states are counted down to −12 eV. A shell may have gaps between its marks, so its centre is a mean and needn't be a level. Weight in a distant band can pull a mark far out, and the centre too.", "The shares of the highest filled and the lowest empty state are means over any states that are degenerate with them. Those within 0.3 eV can differ, since a flatter band nearby can outweigh that state.", "The rest of the states lies in shells that aren't named, such as most elements' outer s, or in no orbital, as between the atoms.", "These states are calculated without spin–orbit coupling, which would split I 5p.", "The remaining notes are on the crystal's structure and ground state.", "In a crystal of molecules, the gap in r²SCAN+rVV10 was typically 35 to 45% narrower than by G₀W₀ in our tests."], "caution": "Some of these results are doubtful; see the notes after them.", "values": {"filled_shells": {"C 2p": {"electrons_per_atom": 2.8, "centre_eV": -4.8, "lower_mark_eV": -9.3, "upper_mark_eV": -1.1}, "H 1s": {"electrons_per_atom": 0.7, "centre_eV": -5.67, "lower_mark_eV": -9.7, "upper_mark_eV": -2.9}, "N 2p": {"electrons_per_atom": 3.3, "centre_eV": -4.74, "lower_mark_eV": -10.5, "upper_mark_eV": -0.8}, "I 5p": {"electrons_per_atom": 5.0, "centre_eV": -1.6, "lower_mark_eV": -4.3, "upper_mark_eV": -0.5}}, "shares_within_0.3_eV_of_the_valence_band_top_percent": {"N 2p": 73, "C 2p": 17, "H 1s": 5, "I 5p": 2, "the rest": 3}, "shares_within_0.3_eV_of_the_conduction_band_bottom_percent": {"C 2p": 47, "I 5p": 23, "H 1s": 4, "N 2p": 3, "the rest": 22}, "shares_of_the_highest_filled_state_percent": {"N 2p": 72, "C 2p": 18, "H 1s": 4, "I 5p": 3, "the rest": 3}, "shares_of_the_lowest_empty_state_percent": {"C 2p": 50, "I 5p": 22, "H 1s": 5, "N 2p": 1, "the rest": 22}}, "structure": {"cell": {"a": 8.216, "b": 8.382, "c": 11.369, "beta": 102.98}, "sites": [["C", "2a", 0.0166, -0.0002, 0.3965], ["C", "2a", 0.054, 0.0923, 0.2885], ["C", "2a", 0.0571, 0.2267, 0.693], ["C", "2a", 0.107, 0.3674, 0.6459], ["C", "2a", 0.1727, 0.1084, 0.7374], ["C", "2a", 0.2075, 0.4329, 0.1826], ["C", "2a", 0.2103, 0.1982, 0.3211], ["C", "2a", 0.2387, 0.5, 0.078], ["C", "2a", 0.2489, 0.2741, 0.2099], ["C", "2a", 0.2744, 0.3883, 0.644], ["C", "2a", 0.3124, 0.4126, 0], ["C", "2a", 0.3286, 0.9877, 0.4575], ["C", "2a", 0.325, 0.1859, 0.1332], ["C", "2a", 0.3403, 0.13, 0.7358], ["C", "2a", 0.3565, 0.2548, 0.0296], ["C", "2a", 0.3907, 0.2701, 0.6893], ["H", "2a", 0.0328, 0.5822, 0.5456], ["H", "2a", 0.0547, 0.6657, 0.7494], ["H", "2a", 0.0735, 0.7111, 0.3056], ["H", "2a", 0.0704, 0.0071, 0.219], ["H", "2a", 0.1334, -0.0012, 0.7735], ["H", "2a", 0.1535, 0.5029, 0.2441], ["H", "2a", 0.1901, 0.2926, 0.3835], ["H", "2a", 0.3129, 0.4971, 0.6065], ["H", "2a", 0.3362, 0.4651, 0.9184], ["H", "2a", 0.3615, 0.0633, 0.1558], ["H", "2a", 0.4304, 0.0371, 0.7695], ["H", "2a", 0.416, 0.186, 0.9705], ["H", "2a", 0.4671, 0.1498, 0.3909], ["H", "2a", 0.5207, 0.2869, 0.6867], ["N", "2a", 0.1756, 0.9376, 0.4652], ["N", "2a", 0.1943, 0.8193, 0.5484], ["N", "2a", 0.3529, 0.8015, 0.587], ["N", "2a", 0.3519, 0.099, 0.3784], ["N", "2a", 0.4424, 0.9035, 0.5343], ["I", "2a", 0.1767, 0.7413, 0.0389]], "relaxed_in": "r²SCAN+rVV10", "starting_structure": "a measured one from the Crystallography Open Database"}, "ground_state": {"method": "r²SCAN+rVV10", "program": "our DFT code", "energy_above_hull_meV_per_atom": 271, "magnetic_order": "none"}, "notes_on_the_results": {"notes": ["What a shell has below the lowest energy that is counted, as in the 2s bands of N, O and F, is left out, so its count can be short. That limit may run through a band here, so the marks and centres of N 2p may depend on it.", "The remaining notes are on the crystal's structure and ground state.", "Its volume ends 6% smaller than in the measured structure from which it began. The calculation leaves out thermal and zero-point expansion."]}, "run_times": {"this_property": ["Our DFT code, r²SCAN+rVV10 single point with density of states (72 atoms, 3×3×3 k-mesh, 245-point k-mesh for the density of states): 2.9 min on 16 vCPUs (AMD EPYC)."]}}